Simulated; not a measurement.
{"formula": "MnSc2TeO8", "space_group": "Cmmm", "property": "surface energy and band edges", "of": {"face": "(0 1 0)", "termination": "2 O, with MnSc2TeO4 at 1.24 Å beneath it as cut"}, "method": {"name": "r²SCAN+U (U = 1.7 eV on Mn) on a slab, with HSE06 for the band edges that are marked so", "program": "dft", "known_error": "Magnets with a gap are untested, and on ten faces of other crystals ionisation energies were on average 0.8 eV too low in r²SCAN and 0.4 eV off in HSE06, and up to 1.7 and 1.1 too low. No slab in those tests had a U."}, "notes": ["The slab was started in the crystal's magnetic order, and no other was tried at the face.", "The band edges are the crystal's own, and leave out the face's states in the gap.", "The moments are sizes, for each element's outermost atoms, however deep those lie. Each is within a sphere whose radius is about 0.4 of its atom's shortest bond, so a change in that bond at the face changes the value by that alone.", "The cut breaks 10.1 Sc–O (2.17 Å) bonds per nm², for the two new faces together.", "With a U, the d or f electrons at a face may have several states, and no other was sought.", "The slab is bare and stoichiometric. A learned potential (PET-OMat) chose its cut and starting positions, from which r²SCAN+U relaxed it, with its middle held. A reconstruction may have been missed.", "The values leave out spin–orbit coupling.", "The remaining notes are on the crystal's structure and ground state.", "In our tests on oxides, the gap in r²SCAN with a U missed measured ones by 0.5 eV on average, and was about as often too wide as too narrow.", "r²SCAN+U can choose the wrong magnetic order, or give one to a crystal that really has none."], "values": {"surface_energy_J_per_m2": 0.73, "ionisation_energy_eV": 7.67, "electron_affinity_eV": 6.54, "ionisation_energy_hse06_eV": 8.51, "electron_affinity_hse06_eV": 6.24, "gap_at_face_eV": 0.93, "empty_surface_states_below_conduction_bottom_eV": 0.19, "tensile_surface_stress_averaged_over_directions_N_per_m": 1.3, "outer_atoms_move_out_from_slab_middle_A": {"O": 0.05}, "moment_within_spheres_of_topmost_atoms_μB": {"Mn": 2.73}, "their_moment_within_spheres_in_the_crystal_μB": {"Mn": 2.64}}, "structure": {"cell": {"a": 6.496, "b": 6.805, "c": 6.109}, "sites": [["Mn", "2a", 0, 0, 0], ["Sc", "4l", 0, 0.5, 0.2407], ["Te", "2d", 0, 0, 0.5], ["O", "4g", 0.2872, 0, 0], ["O", "4h", 0.2918, 0, 0.5], ["O", "8n", 0, 0.1818, 0.2528]], "relaxed_in": "r²SCAN+U (U = 1.7 eV on Mn)", "starting_structure": "a calculated one from the Alexandria database", "slab": {"atoms": 120, "thickness_A": 17.0, "surface_cell": {"a": 6.11, "b": 12.99, "gamma": 90.0}}}, "ground_state": {"method": "r²SCAN+U", "program": "dft", "energy_above_hull_meV_per_atom": 66, "magnetic_order": "antiferromagnetic"}, "run_times": {"this_property": ["The learned potential PET-OMat, first guess at the structure, which DFT may not use (24 atoms): 9 s on 4 vCPUs (AMD EPYC).", "The learned potential PET-OMat, screening and relaxations of candidate slabs, 4 runs: from 86 s (at most 96 atoms, 1 face) to 6.0 min (at most 96 atoms, 10 faces) on 16 vCPUs, summing to 18 min.", "r²SCAN+U relaxation in a fixed cell, 8 runs (spin-polarised, cell with vacuum): from 50 s (72 atoms, 6 k-points, 5 steps) to 11 min (96 atoms, 6 k-points, 7 steps) on 16 vCPUs, summing to 38 min.", "r²SCAN+U single point, 16 runs (spin-polarised): from 12 s (24 atoms, 54 k-points) to 5.9 min (144 atoms, 12 k-points, cell with vacuum) on 16 vCPUs, summing to 25 min.", "r²SCAN+U single point with band energies, 4 runs (spin-polarised, cell with vacuum): from 4.8 min (72 atoms, 18 k-points, bands at 22 k-points) to 14 min (144 atoms, 12 k-points, bands at 17 k-points) on 16 vCPUs, summing to 34 min.", "r²SCAN+U single point with band energies (24 atoms, 30 k-points, bands at 1 k-point, spin-polarised): 36 s on 4 vCPUs (Intel Xeon).", "HSE06 single point with band energies (24 atoms, 30 k-points, bands at 1 k-point, spin-polarised): 25 s on 16 vCPUs (AMD EPYC).", "HSE06 single point, 4 runs (spin-polarised, cell with vacuum): from 4.2 min (48 atoms, 8 k-points) to 13 min (96 atoms, 4 k-points) on 16 vCPUs, summing to 40 min.", "Together these used 42 vCPU-hours.", "These runs were for 4 cuts of its faces together."]}}